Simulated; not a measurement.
{"defect": "interstitial F", "place": "0.6 Å from the electrode's outer plane at interface 1", "stack": "monoclinic HfO₂(010) between TiN(001) electrodes with 7.5 more O per nm²", "series": ["Interstitial F, in a stack of monoclinic HfO₂(010) between TiN(001) electrodes with 7.5 more O per nm², by its depth", "Interstitials at interface 1, in a stack of monoclinic HfO₂(010) between TiN(001) electrodes with 7.5 more O per nm², by the element", "Interstitial F at the interface, for monoclinic HfO₂ between electrodes, by the electrode"], "model": "The clean cell has 304 atoms and an area of 107 Å², with sides of 10.6 and 10.7 Å. It repeats the electrode and the oxide with no vacuum, so it's a shorted capacitor with two interfaces, whose outer planes of metal are 21.9 Å apart. The electrode is 5 atomic planes of rock-salt TiN(001). It's strained by +2.5% and −3.0% in the plane, to fit the oxide, which has r²SCAN's lattice. The oxide has 8 O atoms beyond its formula for each interface. From interface 1 to 2, its planes of 8 cations have 16, 16, 16, 16, 16, 16, 16 and 16 O atoms before, between and after them. The learned potential PET-MAD annealed its faces from 2200 K, with springs that kept the electrode whole and the layers from mixing. r²SCAN took the lowest of 3 such stacks, tried 14 local disturbances on it (none of the last round lowered it by over 0.06 eV), and relaxed its atoms and period. It is one model, and a real interface has many structures.", "method": "Plane-wave PAW DFT, with waves that fade out about a cutoff of 510 eV and end at 561, a shifted 2×2×1 k-mesh and 0.2 eV of Gaussian smearing, extrapolated to none. The meta-GGA r²SCAN relaxed all the atoms. The screened hybrid HSE06, the meta-GGA LAK and the GGA PBEsol are single points on its structures. Each functional's last run had a search for lower electronic states, and a free spin unless a note says otherwise. A hybrid gives the oxide the widest gap of these, and is the least suited to the metal. The learned potential PET-MAD tried it in 14 voids of this region, and relaxed 28 more starts around the best. r²SCAN relaxed 5 of the resulting forms. Before r²SCAN's lowest form was chosen, another learned potential relaxed 64 distortions of the best so far, and r²SCAN relaxed 3 of the new forms that it gave. The lattice is the clean stack's. Every formation energy includes r²SCAN's step to a 4×4×1 mesh, which is +0.07 eV. The oxide's band edges are its bulk's in the same functional, lined up by the potential at its inner atoms. The cell is neutral, so any charge on the defect comes from the electrodes, whose Fermi level sets it. Every value is for this cell's 9.4 × 10¹³ defects per cm², with no correction to a lone defect. Inside the oxide that density favours smaller charges, lowers a positive defect's levels and raises a negative one's. No value has vibrations or temperature.", "known_errors": "Against 10 measured barriers for electrons, in stacks with stoichiometric interfaces, HSE06 was 1.34 eV off on average (42% of their size), mostly too low. That failed our check, as it did no better between like cases than predicting no change. Against 8 measured barriers for electrons, in stacks with oxidised interfaces, HSE06 was 0.80 eV off on average (25% of their size), mostly too low. That failed our check, as it did no better between like cases than predicting no change. A defect's shift of the barrier had the measured sign in 9 of 9 cases in HSE06, as a median over sites, though 7 of those medians were under 0.1 eV. No formation energy or size of a shift was checked. Where this model's barriers differ from a real gate's, a defect inside the oxide can take another charge there, and its energy differs by about its charge times that. In r²SCAN, doubling the cell's area (at one k-point) lowered the formation energies of charged defects inside the oxide by 0.07 to 0.21 eV in HfO₂ (four cases, averaging 3.5% of their mean size) and by 0.4 to 0.5 eV in SiO₂ (three, 23%). It moved two in amorphous Al₂O₃ by −0.1 and +0.7 eV, the second of which had rebuilt the small cell's glass, and two at an interface by up to 0.06 eV. A harder search, from other random starts, agreed within 0.02 eV in 22 of 23 sampled cases, and lowered one O vacancy in a glass by 1.4 eV (23%). Both used only PET-MAD. Further starts from another learned potential lowered 5 of 50 cases by over 0.1 eV, by a median of 0.4 eV (19%) and up to 4.8, and the method says whether this case had those. No search annealed, so a lower form can still be missed, above all in a glass.", "notes": ["In r²SCAN the bonding also changed over 5 Å from the defect (N99–Ti103), which is particular to this model, and the bands' shifts include that dipole."], "conventions": "A formation energy exchanges atoms with F₂ molecules. Edges and peaks count from the Fermi level, and the near atoms' places from the defect, with z rising through the oxide from interface 1 to 2. The barrier runs from the Fermi level to the oxide's conduction edge. The bands' shift fades towards a far electrode because the two are shorted. The barrier's shift follows that of the bands back to the nearer interface, and a positive one raises the electrode's effective work function.", "formation_energy_eV": {"HSE06": -2.76, "LAK": -2.68, "r²SCAN": -2.72, "PBEsol": -2.4}, "electron_barrier_of_the_clean_interface_eV": {"HSE06": 2.23, "LAK": 2.04, "r²SCAN": 1.93, "PBEsol": 1.67}, "shift_of_that_barrier_eV": {"HSE06": 0.2, "LAK": 0.16, "r²SCAN": 0.16, "PBEsol": 0.15}, "agreement_of_the_functionals": {"formation_energy": "the same sign in all, with a spread of 0.36 eV, or 14% of its mean size", "shift_of_the_barrier": "the same sign in all, with a spread of 0.05 eV, or 30% of its mean size"}, "relaxed_structure": {"r²SCAN": {"bonds_angstrom": {"F305": {"Ti119": 2.04, "Ti118": 2.08, "Ti112": 2.47, "Hf130": 2.69}}, "new_bonds_between_host_atoms_angstrom": {"Ti85–N107": 2.21, "N99–Ti103": 2.54, "N100–Ti103": 2.05, "Ti111–O121": 2.25, "Ti119–O289": 1.86, "Hf135–O293": 2.36, "Hf156–O293": 2.8}, "broken_bonds_angstrom": {"N79–Ti111": 3.14, "N100–Ti112": 3.26, "N106–Ti111": 2.9, "N107–Ti118": 3.55, "N107–Ti119": 4.32, "N108–Ti119": 3.32, "Ti118–O293": 3.35, "Ti119–O124": 2.86}, "largest_move_of_a_host_atom_angstrom": {"within 5 Å": 1.31, "beyond": 0.26}, "near_atoms_angstrom": {"F305": [0.0, 0.0, 0.0], "Ti119": [-0.02, -1.96, 0.55], "Ti118": [2.04, 0.39, -0.15], "N107": [-1.02, 1.89, -1.13], "N116": [1.52, -1.66, -0.94], "Ti112": [-2.27, 0.95, 0.24], "O124": [-1.81, -0.06, 1.72], "O293": [0.29, -1.28, 2.17], "O126": [1.63, 1.36, 1.48], "Hf130": [-0.03, 0.83, 2.55], "O292": [-1.03, 2.27, 1.44], "N108": [-2.77, -0.72, -0.83], "Ti92": [-0.38, 1.0, -2.81], "O296": [2.83, -0.82, 1.12], "N89": [-0.64, -1.12, -2.98], "O127": [-1.72, -2.62, 1.18], "N88": [1.68, 0.55, -2.91]}}}, "other_minima_without_the_electronic_search": {"r²SCAN": [{"eV_higher": 0.04, "bonded_to": "two Ti and one Hf"}, {"eV_higher": 0.43, "bonded_to": "three Ti"}, {"eV_higher": 0.56, "bonded_to": "two Ti"}, {"eV_higher": 0.66, "bonded_to": "one Hf and one Ti"}, {"eV_higher": 0.98, "bonded_to": "three Ti"}]}, "electrons": {"HSE06": {"oxide_edges_nearest_the_defect_in_the_clean_stack_eV": {"valence": -3.45, "conduction": 2.23}, "bader_electrons_gained_by_the_electrode": -0.91, "bader_charges": {"F305": -0.81, "Ti119": 2.31, "Ti118": 2.23, "Ti112": 2.28, "Hf130": 2.76}, "their_changes_from_the_clean_stack": {"Ti119": 0.07, "Ti118": 0.01, "Ti112": 0.04, "Hf130": 0.02}, "spin_on_the_near_atoms_muB": 0.0, "shift_of_the_oxide's_bands_eV_by_distance_from_that_interface": {"5 Å": 0.1, "8 Å": 0.15, "11 Å": 0.11, "14 Å": 0.08, "17 Å": 0.05}}, "LAK": {"oxide_edges_nearest_the_defect_in_the_clean_stack_eV": {"valence": -2.76, "conduction": 2.04}, "bader_electrons_gained_by_the_electrode": -0.92, "bader_charges": {"F305": -0.81, "Ti119": 2.28, "Ti118": 2.21, "Ti112": 2.25, "Hf130": 2.77}, "their_changes_from_the_clean_stack": {"Ti119": 0.07, "Ti118": 0.0, "Ti112": 0.04, "Hf130": 0.02}, "spin_on_the_near_atoms_muB": 0.0, "shift_of_the_oxide's_bands_eV_by_distance_from_that_interface": {"5 Å": 0.08, "8 Å": 0.13, "11 Å": 0.09, "14 Å": 0.07, "17 Å": 0.04}}, "r²SCAN": {"oxide_edges_nearest_the_defect_in_the_clean_stack_eV": {"valence": -2.65, "conduction": 1.93}, "bader_electrons_gained_by_the_electrode": -0.91, "bader_charges": {"F305": -0.8, "Ti119": 2.23, "Ti118": 2.15, "Ti112": 2.2, "Hf130": 2.71}, "their_changes_from_the_clean_stack": {"Ti119": 0.07, "Ti118": 0.01, "Ti112": 0.04, "Hf130": 0.02}, "spin_on_the_near_atoms_muB": 0.0, "shift_of_the_oxide's_bands_eV_by_distance_from_that_interface": {"5 Å": 0.08, "8 Å": 0.12, "11 Å": 0.09, "14 Å": 0.07, "17 Å": 0.04}}, "PBEsol": {"oxide_edges_nearest_the_defect_in_the_clean_stack_eV": {"valence": -2.3, "conduction": 1.67}, "bader_electrons_gained_by_the_electrode": -0.87, "bader_charges": {"F305": -0.77, "Ti119": 2.12, "Ti118": 2.05, "Ti112": 2.1, "Hf130": 2.6}, "their_changes_from_the_clean_stack": {"Ti119": 0.08, "Ti118": 0.01, "Ti112": 0.04, "Hf130": 0.02}, "spin_on_the_near_atoms_muB": 0.0, "shift_of_the_oxide's_bands_eV_by_distance_from_that_interface": {"5 Å": 0.07, "8 Å": 0.11, "11 Å": 0.08, "14 Å": 0.06, "17 Å": 0.03}}}, "run_times": ["survey of an interstitial's places with the learned potential PET-MAD (305 atoms): 202 s on 16 vCPUs (AMD EPYC).", "search of the defect's forms with the learned potential PET-MAD (305 atoms): 718 s on 16 vCPUs (AMD EPYC).", "relaxation with r²SCAN, 10 runs (304 to 305 atoms): 142 to 1,517 s each on 16 vCPUs (AMD EPYC, AMD EPYC 9755, Intel Xeon).", "single point with r²SCAN, 3 runs (304 to 305 atoms): 328 to 2,133 s each on 32 vCPUs (AMD EPYC, AMD EPYC 9755).", "relaxations with a learned potential, and not DFT (305 atoms): 16 s on one shared H100.", "single point with r²SCAN (305 atoms): 21 s on one H100.", "single point with HSE06 (304 atoms): 545 s on one H200.", "single point with HSE06 (305 atoms): 773 s on one H100.", "single point with LAK, 2 runs (304 to 305 atoms): 719 to 2,697 s each on 32 vCPUs (AMD EPYC, AMD EPYC 9755).", "single point with PBEsol, 2 runs (304 to 305 atoms): 434 to 1,589 s each on 32 vCPUs (AMD EPYC, AMD EPYC 9755)."]}